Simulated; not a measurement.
{"formula": "Ga2O3", "space_group": "R-3c", "property": "a dopant's or impurity's charge states, levels and formation energy", "of": {"defect": "F on O's site"}, "series": ["Guests on O's site in Ga2O3 (R-3c)", "F on O's site in different crystals"], "results": {"r²SCAN": {"method": {"name": "r²SCAN supercell at one k-point, searched from several starting structures in PBEsol, corrected for its size, and set against HSE06's band edges, with the energies of the states that are stable or nearly so from a larger supercell of 190 atoms", "program": "VASP 6.6.1 for the supercells and the alignment of the band edges, and our DFT code for the host's permittivities, gap in HSE06 and competing phases, with our own scripts for the search, the relaxations and the size correction", "known_error": "As it's run here, 16 levels of single donors were 0.12 eV from measured ones on average, or 39% of their mean depth. It gave no value for 4 more, which may be the harder ones. The tests of the method as it's run here weren't blind: the calculation, and our rules for which values count, were refined after results on those cases had been seen, though nothing was fitted to them. With earlier builds and no larger supercell, a blind test missed our pass mark on 20 donors, whose depths were 0.15 eV from measured ones on average (75% of the mean depth). Formation energies were checked only for 8 interstitial 3d metals in Si, and were 0.43 eV (16%) from measured ones on average, and mostly too low.", "formation_energies": "They are VASP's, all lowered by 0.10 eV, which is our DFT code's difference from it on single points at a charge of +1, each with its own elements. That is because VASP's PAW files here are lighter."}, "values": {"host_band_gap_in_HSE06_eV": 4.64, "stable_charges": [1, 0], "further_charges_may_be_stable": true, "transition_levels": [{"charges": "+1/0", "rests_on": "a hydrogen-like model with r²SCAN's band mass", "above_valence_band_eV": 4.62, "below_conduction_band_eV": 0.02, "kind": "shallow donor"}], "formation_energy_with_fermi_level_at_valence_band_top_eV": {"+1": -3.18, "0": 1.44}, "formation_energy_with_fermi_level_in_mid_gap_eV": -0.86, "growth_for_these_energies": {"favours_the_defect": "most", "chemical_potentials_from_elements_at_0_K_eV": {"F": -3.82, "O": -3.34}, "in_equilibrium_with": ["solid GaO from our own calculations", "solid GaF₃ from the Materials Project"]}}, "bader_charges": {"method": "Bader's partition of r²SCAN's density in our DFT code, on VASP's structures and spins, in units of e. They are usually much smaller than formal charges.", "by_the_cell's_charge": {"+1": {"guest": -0.81, "atom_that_it_replaces": -1.34, "nearest_neighbours": [{"element": "Ga", "count": 4, "mean_charge": 2.02, "in_the_perfect_crystal": 2.01}]}}}, "second_code": {"method": "Our DFT code repeated the stable states in r²SCAN as single points on VASP's structures and spins, with its own PAW files and its own energies of the elements. It then searched each for a lower electronic state, with the spin free and the atoms held. The structures, the band edges, any change in a larger supercell and any hydrogen-like estimate are taken from the first calculation, so those aren't checked.", "formation_energy_from_the_elements_in_mid_gap": {"VASP_eV": -1.24, "dft_eV": -1.34, "difference_as_percent": -8.2}, "search_by_charge": {"+1": "It found no state more than 0.05 eV lower."}}}, "HSE06": {"method": {"name": "HSE06 supercell at one k-point, with the atoms relaxed from where r²SCAN left them after a search in PBEsol, and corrected for its size, with r²SCAN's changes of energy in a larger supercell of 190 atoms", "program": "Our DFT code, after the semilocal runs in VASP 6.6.1, with our own scripts for the search, the relaxations and the size correction", "known_error": "As it's run here, 19 levels of single donors were 0.10 eV from measured ones on average, or 32% of their mean depth. It gave no value for 1 more, which may be the harder ones. The tests of the method as it's run here weren't blind: the calculation, and our rules for which values count, were refined after results on those cases had been seen, though nothing was fitted to them. With an earlier build of VASP, no larger supercell and the atoms held, a blind test missed our pass mark on 20 donors, whose depths were 0.13 eV from measured ones on average (59% of the mean depth)."}, "values": {"host_band_gap_eV": 4.64, "stable_charges": [1, 0], "further_charges_may_be_stable": true, "transition_levels": [{"charges": "+1/0", "rests_on": "a hydrogen-like model with r²SCAN's band mass", "above_valence_band_eV": 4.62, "below_conduction_band_eV": 0.02, "kind": "shallow donor"}]}}, "DD-RSH-CAM": {"method": {"name": "DD-RSH-CAM supercell at one k-point, with the atoms relaxed from where r²SCAN left them after a search in PBEsol, and corrected for its size, with r²SCAN's changes of energy in a larger supercell of 190 atoms", "program": "Our DFT code, after the semilocal runs in VASP 6.6.1, with our own scripts for the search, the relaxations and the size correction", "known_error": "As it's run here, 20 levels of single donors were 0.15 eV from measured ones on average, or 50% of their mean depth, and mostly too deep. The tests of the method as it's run here weren't blind: the calculation, and our rules for which values count, were refined after results on those cases had been seen, though nothing was fitted to them. With an earlier build of VASP, no larger supercell and the atoms held, a blind test missed our pass mark on 17 donors, whose depths were 0.19 eV from measured ones on average (79% of the mean depth)."}, "values": {"host_band_gap_eV": 5.89, "stable_charges": [1, 0], "further_charges_may_be_stable": true, "transition_levels": [{"charges": "+1/0", "rests_on": "a hydrogen-like model with r²SCAN's band mass", "above_valence_band_eV": 5.87, "below_conduction_band_eV": 0.02, "kind": "shallow donor"}]}}}, "agreement": "The functionals r²SCAN, HSE06 and DD-RSH-CAM agree that this defect can turn positive (a donor level), and that it is stable at a charge of +1 and 0. A level counts here however deep it is, and needn't dope the crystal. Further charges may be stable in each. The one level that can be compared is (+1/0): r²SCAN, HSE06 and DD-RSH-CAM make it shallow by the same hydrogen-like model, and differ by under 1% of the gap. These results aren't independent: the hybrids start from r²SCAN's structures and spins, or from each other's, and try no other charge, and r²SCAN takes HSE06's band edges.", "formation_energy_from_the_elements_in_mid_gap": {"about": "The guest comes from its element at 0 K, and any atom that it replaces returns to its own, so no compound limits their chemical potentials. The Fermi level is in the middle of HSE06's gap, and each method has its own lowest charge there. The elements have r²SCAN's structures and magnetic orders in each method, but for weak moments and moves worth under 0.05 eV, and any change that r²SCAN found in a larger supercell is added in each. Unless it's noted otherwise, the r²SCAN and rev-vdW-DF2 values are VASP's, shifted by our DFT code's difference from it on single points in r²SCAN. The HSE06 value comes from the same code and supercells as its levels, with no dispersion forces. The rev-vdW-DF2 value comes from single points in VASP on r²SCAN's structures and spins, at each charge within 0.5 eV of the lowest in r²SCAN. HSE06's and rev-vdW-DF2's formation energies haven't been checked against measurements.", "r²SCAN": {"program": "VASP, shifted towards our DFT code", "charge": 1, "energy_eV": -1.34}, "HSE06": {"program": "our DFT code", "charge": 1, "energy_eV": -1.35, "by_charge_with_fermi_level_at_valence_band_top_eV": {"+1": -3.67}}, "rev-vdW-DF2": {"program": "VASP, shifted towards our DFT code", "charge": 1, "energy_eV": -1.17}, "agreement": {"on_the_sign": "they agree", "spread_eV": 0.18, "spread_as_percent_of_the_mean_size": 14}}, "explaining_quantities": {"about": "These are for the first supercell, and the charges that came out stable, except those whose energy is only an estimate. Each functional relaxes from the last one's structure, and stops once it's predicted to gain under 8 meV more (16 in r²SCAN, after its first step), so distances may be a few hundredths of an Å off its own minimum, or still the last one's. One k-point can split bonds that should be equal, by as much as 6% for a soft centre in a narrow gap, and so a splitting of that size doesn't show a real distortion. A guest's move off its site may be false too. Orbitals are Kohn–Sham ones at the supercell's one k-point, which misses the band edges, and count from that functional's own valence-band top with no correction for the cell's charge, so they aren't transition levels. The nearest atoms needn't all be bonded.", "host_band_edges_on_r²SCAN's_structure_with_the_mean_potentials_aligned": {"r²SCAN": {"valence_band_top_eV": 0.0, "conduction_band_bottom_eV": 3.54}, "HSE06": {"valence_band_top_eV": -0.8, "conduction_band_bottom_eV": 3.83}}, "host_static_permittivity_in_r²SCAN_principal_values": [12.3, 12.3, 18.1], "r²SCAN": {"moments_and_shares": "within VASP's atomic spheres", "nearest_atoms_of_the_replaced_atom_Å": {"Ga": [1.93, 1.93, 2.07, 2.07]}, "by_charge": {"+1": {"nearest_atoms_Å": {"Ga": [2.03, 2.03, 2.27, 2.28]}, "guest_off_its_site_Å": 0.12, "largest_move_of_a_host_atom_Å": 0.16, "the_cell's_moment_μB": 0, "highest_filled_orbital": {"eV": -0.14, "percent_on_the_guest": 0}, "lowest_empty_orbital": {"eV": 4.58, "percent_on_the_guest": 1}}}}, "HSE06": {"moments_and_shares": "Hirshfeld's and Voronoi's, in our DFT code", "nearest_atoms_of_the_replaced_atom_Å": {"Ga": [1.93, 1.93, 2.07, 2.07]}, "by_charge": {"+1": {"nearest_atoms_Å": {"Ga": [2.03, 2.03, 2.28, 2.28]}, "guest_off_its_site_Å": 0.13, "largest_move_of_a_host_atom_Å": 0.17, "the_cell's_moment_μB": 0, "highest_filled_orbital": {"eV": -0.16, "percent_on_the_guest": 0}, "lowest_empty_orbital": {"eV": 5.7, "percent_on_the_guest": 2}}}}, "DD-RSH-CAM": {"moments_and_shares": "Hirshfeld's and Voronoi's, in our DFT code", "nearest_atoms_of_the_replaced_atom_Å": {"Ga": [1.93, 1.93, 2.07, 2.07]}, "by_charge": {"+1": {"nearest_atoms_Å": {"Ga": [2.02, 2.02, 2.28, 2.29]}, "guest_off_its_site_Å": 0.13, "largest_move_of_a_host_atom_Å": 0.16, "the_cell's_moment_μB": 0, "highest_filled_orbital": {"eV": -0.16, "percent_on_the_guest": 0}, "lowest_empty_orbital": {"eV": 7.02, "percent_on_the_guest": 2}}}}}, "structure": {"host": {"relaxed_in": "r²SCAN", "relaxed_by": "our DFT code", "cell": {"a": 4.986, "c": 13.444}, "sites": [["Ga", "12c", 0, 0, 0.1446], ["O", "18e", 0.3036, 0, 0.25]], "starting_structure": "a measured one from the Crystallography Open Database"}, "defect_in_r²SCAN": {"supercell_vectors_Å": [[-4.986, -8.635, 0.0], [-9.971, 0.0, 0.0], [-4.986, -2.878, -8.962]], "the_16_nearest_atoms_from_the_guest_by_charge_Å": {"+1": [["Ga", 0.94, 1.54, -0.92], ["Ga", 0.94, -1.54, 0.93], ["Ga", -1.71, 0.01, -1.49], ["Ga", -1.72, -0.01, 1.5], ["O", -2.34, 1.27, -0.01], ["O", -2.34, -1.27, 0.01], ["O", -0.64, 1.43, -2.21], ["O", -0.64, -1.42, 2.21], ["O", 1.62, 0.15, -2.23], ["O", 1.62, -0.15, 2.24], ["O", -0.86, -1.53, -2.2], ["O", -0.86, 1.54, 2.21], ["O", 2.59, -1.31, 0.01], ["O", 2.6, 1.31, 0.0], ["O", 0.12, 3.0, -0.01], ["O", 0.12, -3.0, 0.01]]}}}, "notes": {"on all the methods": ["Charges from +1 to −1 were calculated, in a supercell of 80 atoms whose images lie 10.0 Å apart. There, at one mean-value k-point, away from Γ, VASP relaxed 16 defect structures with PBEsol, and then, with r²SCAN, the best at each charge that the defect held. A relaxation stops, often at its first step in the second functional, once it is predicted to gain under 4 meV more in the first or 8 meV in the second (16 after its first step), and that gain is counted. One that runs out of steps may have up to 50 meV left. The size correction (after Kumagai and Oba) uses a static permittivity of 12.3 to 18.1 by axis. Of the structures in PBEsol, 4 began from random distortions, at a charge of +1. Where PBEsol left other forms near the best there, the lowest few were relaxed in r²SCAN too. That stage found no clearly lower state that is counted.", "At a charge of −1 the extra electrons spread widely from each of the search's usual starting structures that settled in PBEsol, whose conduction band lies too low. So four distorted starting structures were relaxed again at a k-point where that band lies 0.94 eV higher. The lowest structure that kept those electrons localised was relaxed in r²SCAN at the usual k-point, but gave no such state there. A DX centre isn't ruled out.", "Only the nearest neighbours are listed, so longer bonds may be left out.", "Every value leaves out spin–orbit coupling, which in r²SCAN hardly changes the host's gap.", "The host was relaxed with its symmetry kept. On a coarser k-mesh that both codes took, VASP's gap with the supercell's PAW files differs from our DFT code's in HSE06 by −0.019 eV (−0.4%), and in DD-RSH-CAM by −0.041 eV (−0.7%). The conduction-band bottom is set by our DFT code's gap, so depths below it from VASP's cells would change by as much against VASP's own.", "DD-RSH-CAM's share of exact exchange comes from the electronic permittivity in r²SCAN, and wasn't made self-consistent. Fitted to the screening in the random-phase approximation on r²SCAN's bands, its inverse range is 1.53 Å⁻¹.", "The search can still miss a lower structure. In 91 settled defects of a random sample, twelve further random starting structures at each charge that they held lowered the least energy at some Fermi level by over 0.1 eV in 11, in r²SCAN's first supercell. The median of those falls was 0.4 eV (17% of the gap), and the largest 1.9 eV. Counting unstable charges too, 27 of 424 states fell by over 0.1 eV. This record's values include no such further random structures.", "To scale any error here, 0.1 eV is 2.2% of this crystal's gap in HSE06. The tests and other runs of ours that the methods' notes cite mostly used earlier builds of the programs."], "on r²SCAN": ["Aligned by the mean electrostatic potential, HSE06's valence-band top lies 0.80 eV below r²SCAN's, and its conduction-band bottom 0.29 eV above r²SCAN's, whose gap is 3.54 eV with the supercell's settings. Unless it is said below, a deep level stays put while those edges move, so its depth changes by that edge's shift.", "With r²SCAN, VASP also relaxed the states that are stable or nearly so in a larger supercell, of 190 atoms whose images lie 13.3 Å apart, and corrected them likewise. That changed their energies by +0.01 eV at +1. The results include those changes, while the structures are the first cell's. Any other charge takes the change of the nearest one that was repeated. Counting from the valence-band top, the first cell alone gave (+1/0) shallow, about 0.018 eV from the conduction-band bottom by a hydrogen-like model.", "The level (+1/0) is shallow: no deeper state of its electron was found by a search that began in PBEsol, and a hydrogen-like model with a calculated band mass of 0.26 free-electron masses binds it by roughly 0.018 eV.", "At a charge of +1, it has 4 Ga at 2.03 to 2.28 Å, where O had 4 Ga at 1.93 to 2.07 Å.", "F₂ and O₂ are taken as no richer than at 1000 K and 1 bar, and all else is at 0 K. With the Fermi level less than 3.18 eV above the valence-band top its energy is below zero, so it would form until it had pushed the Fermi level back.", "HSE06 often makes so wide a gap too narrow, by a few tenths of an eV or, in the widest, by over 2 eV, so levels may lie further from one edge or both than is given, and one just inside the true gap may be missed. The edges' error also passes into the formation energies of charged states, and of those with a shallow or localised carrier.", "The chemical potentials rest on energies at 0 K in r²SCAN, by our DFT code, of the elements, the host and any competing phases, each relaxed within its symmetry and searched for lower magnetic states in small cells. Those phases were picked from lists of known and predicted crystals by earlier calculations and learned potentials' estimates, so one may have been missed. Unmeasured cells that seem to be only the host with a little of the guest weren't counted.", "The potentials depend on a compound of which our lists have no measured structure. If it isn't really so stable, the defect would usually cost less.", "By these energies, which may misrank them, this crystal lies at least 17 meV per atom above another form of its formula. Competing phases that are at least four fifths that formula were raised by as much for that part of their atoms, or that difference would count many times over."], "on HSE06": ["Our DFT code then relaxed the perfect cell and two of the defect's structures in HSE06, on the same lattice. The perfect cell's atoms hardly moved. The valence-band top and the gap of 4.64 eV are HSE06's by our DFT code for the crystal's own cell, whose atoms were relaxed likewise, but on a k-mesh and with its symmetry kept. That hardly changed the gap.", "At each structure's end our DFT code searched for a lower electronic state, with the net spin free. The atoms were held in that search, so it can miss a state that is lower only once they have moved. For the states that count it found none more than 0.03 eV lower.", "With r²SCAN, VASP also relaxed the states that are stable or nearly so in a larger supercell, of 190 atoms whose images lie 13.3 Å apart, and corrected them likewise. That changed their energies by +0.01 eV at +1. HSE06 wasn't run in that cell, and its energies at those charges are given the same changes. Any other charge takes the change of the nearest one that was repeated.", "As the Fermi level rises through the gap, the defect's charge goes from +1 to 0. (+1/0) is shallow: no deeper state of its electron was found, and a hydrogen-like model with a calculated band mass of 0.26 free-electron masses binds it by roughly 0.018 eV. No negative state was found to be stable in the gap.", "Counting from the valence-band top, the study from r²SCAN's energies, in the same gap, has (+1/0) shallow, about 0.018 eV from the conduction-band bottom by a hydrogen-like model.", "At a charge of +1, it has 4 Ga at 2.03 to 2.28 Å, where O had 4 Ga at 1.93 to 2.07 Å.", "In HSE06 some of the charge is in a band at a charge of 0, so that state is left out.", "The defect's own relaxation in HSE06 gained 0.01 eV at +1.", "These further numbers aren't settled. A state at a charge of 0 isn't counted, since some of the charge is in a band. If it is counted, then by HSE06's own states, at +1 and 0, (+1/0) lies 0.79 eV inside the conduction band. The energy of so spread an electron depends on the cell. At its one k-point, the perfect crystal's lowest empty level lies 1.18 eV above the conduction-band bottom, and the electron gains up to 0.17 eV by exchange with itself.", "A shallow level's depth isn't the hybrid's own, since the model takes the mass and permittivity that the study in r²SCAN used. HSE06 often makes so wide a gap too narrow, by a few tenths of an eV or, in the widest, by over 2 eV, so levels may lie further from one edge or both than is given, and one just inside the true gap may be missed."], "on DD-RSH-CAM": ["Our DFT code then relaxed the perfect cell and two of the defect's structures in DD-RSH-CAM, on the same lattice. The perfect cell's atoms moved by up to 0.01 Å, which gained 0.00 eV, and the defect's structures were given the same moves beforehand. The valence-band top and the gap of 5.89 eV are DD-RSH-CAM's by our DFT code for the crystal's own cell, whose atoms were relaxed likewise, but on a k-mesh and with its symmetry kept. That hardly changed the gap. DD-RSH-CAM's share of exact exchange falls from 100% at short range to 25% at long range, which is the inverse of the crystal's electronic permittivity, and is half way between at 0.3 Å.", "At each structure's end our DFT code searched for a lower electronic state, with the net spin free. The atoms were held in that search, so it can miss a state that is lower only once they have moved. For the states that count it found none more than 0.03 eV lower.", "With r²SCAN, VASP also relaxed the states that are stable or nearly so in a larger supercell, of 190 atoms whose images lie 13.3 Å apart, and corrected them likewise. That changed their energies by +0.01 eV at +1. DD-RSH-CAM wasn't run in that cell, and its energies at those charges are given the same changes. Any other charge takes the change of the nearest one that was repeated.", "As the Fermi level rises through the gap, the defect's charge goes from +1 to 0. (+1/0) is shallow: no deeper state of its electron was found, and a hydrogen-like model with a calculated band mass of 0.26 free-electron masses binds it by roughly 0.018 eV. No negative state was found to be stable in the gap.", "Counting from the valence-band top, the study from r²SCAN's energies, in HSE06's gap of 4.6 eV, has (+1/0) shallow, about 0.018 eV from the conduction-band bottom by a hydrogen-like model.", "At a charge of +1, it has 4 Ga at 2.02 to 2.29 Å, where O had 4 Ga at 1.93 to 2.07 Å.", "In DD-RSH-CAM some of the charge is in a band at a charge of 0, so that state is left out.", "The defect's own relaxation in DD-RSH-CAM gained 0.01 eV at +1.", "These further numbers aren't settled. A state at a charge of 0 isn't counted, since some of the charge is in a band. If it is counted, then by DD-RSH-CAM's own states, at +1 and 0, (+1/0) lies 0.52 eV inside the conduction band. The energy of so spread an electron depends on the cell. At its one k-point, the perfect crystal's lowest empty level lies 1.25 eV above the conduction-band bottom, and the electron gains up to 0.48 eV by exchange with itself.", "A shallow level's depth isn't the hybrid's own, since the model takes the mass and permittivity that the study in r²SCAN used. In our tests on oxides of Zn, Cd or main-group metals, DD-RSH-CAM's gap was usually wider than the measured one, in nine of them by 0.7 eV on average. So this gap may be too wide, and levels may lie nearer one edge or both than is given."]}, "run_times": ["HSE06 single point, with a search for lower states, in our DFT code (80 atoms): 14 s on one H200.", "HSE06 relaxation, with a search for lower states, in our DFT code, 3 runs (80 atoms): 15 to 21 s each on one H200.", "HSE06 band edges of the host in our DFT code (10 atoms): 11 s on 16 vCPUs (AMD EPYC).", "HSE06 relaxation of the host's own cell in our DFT code (10 atoms): 19 s on 8 vCPUs (AMD EPYC).", "DD-RSH-CAM single point, with a search for lower states, in our DFT code (80 atoms): 18 s on one H200.", "DD-RSH-CAM relaxation, with a search for lower states, in our DFT code, 3 runs (80 atoms): 13 to 26 s each on one H200.", "DD-RSH-CAM band edges of the host in our DFT code (10 atoms): 16 s on 16 vCPUs (AMD EPYC).", "DD-RSH-CAM relaxation of the host's own cell in our DFT code (10 atoms): 51 s on 8 vCPUs (AMD EPYC).", "DD-RSH-CAM band edges of the host in our DFT code (10 atoms): 34 s on 8 vCPUs (AMD EPYC).", "HSE06 single point of a reference in our DFT code, 2 runs (2 atoms): 5 to 10 s each on 8 vCPUs (AMD EPYC).", "r²SCAN single point, with a search for lower states, in our DFT code, 2 runs (80 atoms): 84 to 95 s each on 8 vCPUs (Intel Xeon).", "r²SCAN single point of a reference in our DFT code, 2 runs (2 atoms): 5 to 12 s each on 8 vCPUs (AMD EPYC)."]}